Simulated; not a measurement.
{"formula": "La2RhSi3", "space_group": "P6/mmm", "property": "orbital make-up of the electronic states", "method": {"name": "r²SCAN, with Löwdin's projections of the states", "program": "our DFT code", "known_error": "In our tests on 61 crystals, our DFT code and VASP agreed within 0.05 eV on a centre and 1 point on a share nine times in ten, but another choice of orbitals often changes a share by 10 to 60% of itself, and typically moves a centre by 0.1 eV, or by 0.3 for an early metal's d and 0.7 for a metal's p."}, "notes": ["Our DFT code projects the states on free atoms' orbitals, made orthogonal by Löwdin's method, and our own script averages over energy, so counts and shares are approximate.", "A shell's centre is the mean energy of the middle 80% of its filled states, over all its element's atoms, and its marks are the means around their 10% and 90% points. Its count includes its share of the bonds, so a formally empty shell has one too.", "Energies are from the Fermi level, and states are counted down to −12 eV, or −17 for La 5d and Si 3p. A shell may have gaps between its marks, so its centre is a mean and needn't be a level. Weight in a distant band can pull a mark far out, and the centre too.", "Densities of states are of both spins, and are converged to about 5%, except beside narrow peaks and in dips. Those at the Fermi level are averaged over about 0.1 eV, so beside a steep edge they take in its tail.", "The rest of the states lies in shells that aren't named, such as most elements' outer s, or in no orbital, as between the atoms. Most metals' empty p shells aren't projected on, so their neighbours' counts and shares take in part of that weight.", "The d shell of La is wide enough to take in part of the neighbours' states, so its weight in the filled states and at the Fermi level can be too high.", "The f shell of La is empty in the free atom, so its count is mixed in from other states, and its weight in the filled states and at the Fermi level depends much on the projection."], "structure": {"cell": {"a": 8.295, "c": 4.369}, "sites": [["La", "1a", 0, 0, 0], ["La", "3f", 0.5, 0, 0], ["Rh", "2d", "1/3", "2/3", 0.5], ["Si", "6m", 0.1667, 0.3334, 0.5]], "relaxed_in": "r²SCAN", "starting_structure": "a calculated one from the Alexandria database"}, "values": {"filled_shells": {"La 5d": {"electrons_per_atom": 2.1, "centre_eV": -2.42, "lower_mark_eV": -7.4, "upper_mark_eV": -0.4}, "La 4f": {"electrons_per_atom": 0.2, "centre_eV": -1.72, "lower_mark_eV": -4.9, "upper_mark_eV": -0.3}, "Rh 4d": {"electrons_per_atom": 8.4, "centre_eV": -2.49, "lower_mark_eV": -4.1, "upper_mark_eV": -1.0}, "Si 3p": {"electrons_per_atom": 2.9, "centre_eV": -3.06, "lower_mark_eV": -7.2, "upper_mark_eV": -0.8}}, "states_at_the_fermi_level_per_eV_per_atom": 0.35, "mean_states_per_eV_per_atom_in_ranges_from_the_fermi_level": {"−1.5 to 0 eV": 0.68, "−0.3 to 0 eV": 0.39, "0 to 0.3 eV": 0.45, "0 to 1.5 eV": 0.39}, "shares_at_the_fermi_level_percent": {"La 5d": 44, "Si 3p": 26, "Rh 4d": 15, "La 4f": 5, "the rest": 10}, "states_at_the_fermi_level_per_eV_per_atom_of_its_element": {"La 5d": 0.46, "La 4f": 0.054, "Rh 4d": 0.31, "Si 3p": 0.18}}, "ground_state": {"method": "r²SCAN", "program": "our DFT code", "energy_above_hull_meV_per_atom": 0, "magnetic_order": "none"}, "notes_on_the_results": {"notes": ["Within 1.5 eV of the Fermi level the density of states, per eV and atom and averaged over about 0.1 eV, is highest (1.09) at −1.30 eV. It stays above half of that from −2.28 to −0.48 eV, which reaches beyond those 1.5 eV. Within 1.5 eV of the Fermi level it is lowest (0.28) at +0.75 eV."]}, "run_times": {"this_property": ["Our DFT code, r²SCAN single point with density of states (12 atoms, 200 k-points, 1,215-point k-mesh for the density of states): 17 s on 16 vCPUs (AMD EPYC)."]}}